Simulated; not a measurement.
{"formula": "Fe5Rh", "space_group": "C2/m", "property": "magnetocrystalline anisotropy and orbital moments", "method": {"name": "r²SCAN with spin–orbit coupling, in the projected form, by second variation, summed by tetrahedra, without the spins' canting", "program": "dft", "known_error": "On 20 ferromagnetic metals in our tests, given their measured structures and orders, it had the measured easy direction for 16 and the anisotropy constant within a factor of two for 10, but another order can reverse its sign. r²SCAN has no unique form for spins that can tilt. On 60 random magnets with small cells, in the DFT code but with smearing, older PAW data and coarser k-meshes, the spin–orbit part in its multicollinear form, which we trust less, differed from the projected form's by a median of 21%, and had the other sign for 6."}, "notes": ["The anisotropy field is 2K/M, the magnetic hardness is √(K/μ₀M²), and the bound on the energy product is for a coercivity as large as that field.", "The anisotropy is for 0 K, and includes the dipolar energy. We haven't tested the orbital moments against measurements.", "An element's sites are numbered as they come in the structure.", "The remaining notes are on the crystal's structure and ground state.", "r²SCAN puts the magnetic metals Cr, Fe and Co too low in energy beside many of their compounds, so one that has been made can seem unstable, most of all where that element is among its competing phases.", "r²SCAN can give a metal moments that are too large, or that the real one lacks, and can choose the wrong order."], "caution": "Some of these results are doubtful; see the notes after them.", "values": {"anisotropy_constant_MJ_per_m3": 0.078, "anisotropy_energy_meV_per_magnetic_atom": 0.0072, "easy_axis": "b", "hard_axis": "[1 0 −4]", "direction_is_clear_of_the_k_point_error": true, "anisotropy_field_T": 0.084, "magnetic_hardness_parameter": 0.13, "bound_on_the_energy_product_kJ_per_m3": 151, "spin_magnetisation_T": 2.34, "orbital_moments_μB": {"spins along b": {"Fe1": 0.053, "Fe2": 0.055, "Fe3": 0.053, "Rh": 0.056}, "spins along [101]": {"Fe1": 0.052, "Fe2": 0.054, "Fe3": 0.052, "Rh": 0.052}}}, "structure": {"cell": {"a": 9.219, "b": 2.901, "c": 5.811, "beta": 108.53}, "sites": [["Fe", "2a", 0, 0, 0], ["Fe", "4i", 0.3316, 0, 0.6717], ["Fe", "4i", 0.332, 0, 0.1607], ["Rh", "2c", 0, 0, 0.5]], "relaxed_in": "r²SCAN", "starting_structure": "a calculated one from the Alexandria database"}, "ground_state": {"method": "r²SCAN", "program": "dft", "energy_above_hull_meV_per_atom": 1, "magnetic_order": "ferromagnetic"}, "notes_on_the_results": {"notes": ["Spin–orbit coupling is added to the collinear state by second variation. In r²SCAN the spin moments within atomic spheres are Fe1 2.82, Fe2 2.98, Fe3 2.95, Rh 0.91 μB. The magnetic atoms are taken to be those of Fe1, Fe2 and Fe3.", "The easiest direction is b. Spins along [101] cost 0.0072 meV per magnetic atom more, and along [1 0 −4], the hardest, 0.0280. The barrier between the first two is K = 0.078 MJ/m³, to within about 0.020 from the k-points and how they are summed.", "In meV per magnetic atom, the energy along [101] less that along b is made of +0.0012 from spin–orbit coupling in second variation with smearing, +0.0011 from removing the smearing and +0.0049 from the dipolar fields between the atoms (without a sample's shape). Half the change in each element's spin–orbit energy is Fe +0.0230, Rh −0.0215. That splits what two elements cause together equally between them, and would add up to the first part if second order were exact. The shares leave out what removing the smearing adds, so they are at best a rough guide to which element causes the anisotropy.", "Orbital moments are means over a site's atoms, projected on orthogonalised (Löwdin) atomic orbitals, in second variation, and positive where parallel to the atom's spin.", "The elements' parts nearly cancel, so second variation may be far off a self-consistent result.", "The dipolar part is summed over the spin density of the run without spin–orbit coupling. It leaves out each atom's field on itself, taking an atom to be all the points that lie nearest to it. With touching spheres as the atoms, it would be +0.0046 meV per magnetic atom, in place of +0.0049.", "In its projected form, r²SCAN sees the spin density only along the direction that is being tested, so a tilt of the spins away from that direction has no exchange field. Symmetry lets the spins cant when they lie along some of these directions. The projected form leaves out the energy of that canting, which can exceed the whole anisotropy, and reverse its sign.", "The finest k-mesh has 4,200 points. The directions' energies are summed on it by tetrahedra, which have no smearing but converge more slowly with the k-mesh. The density, the spin and orbital moments and the elements' shares have a Gaussian smearing of 0.1 eV. The PAW data and the cutoff, of 561 eV, are the defaults of the DFT code.", "The remaining notes are on the crystal's structure and ground state.", "The ground state leaves out spin–orbit coupling, which is strong on Rh, and can change or remove the moments, and with them the order and any gap."]}, "run_times": {"this_property": ["r²SCAN single point (6 atoms, 525 k-points, spin-polarised): 32 s on 4 vCPUs (Intel Xeon).", "NumPy and SciPy, dipolar sum over the spin density: 4 s on 4 vCPUs (Intel Xeon).", "r²SCAN single point with force-theorem magnetic anisotropy, continued from the converged state (6 atoms, 525 k-points, 4,200-point k-mesh for the non-self-consistent bands, spin-polarised): 6.3 min on 4 vCPUs (Intel Xeon).", "Together these used 28 vCPU-minutes."]}}